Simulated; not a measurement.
{"formula": "Sr2Ti3O8", "space_group": "C2/m", "property": "phonon spectrum", "method": {"name": "harmonic phonons by finite displacements in r²SCAN", "program": "Our DFT code for the forces and phonopy 4.13 for the interpolation, with our own scripts for the force constants and sums", "known_error": "In our tests of r²SCAN, 11 of 136 crystals with a measured structure had an imaginary mode, and in 7 crystals whose lowest mode was at 20i to 73i cm⁻¹, VASP's lay within 9 cm⁻¹ of it."}, "notes": ["The force constants are from frozen waves at 9 distinct wavevectors, on a superlattice that is at least 12 Å across.", "The LO–TO splitting is from Born charges and ε∞ found by perturbation theory in our DFT code with r²SCAN.", "The optical frequencies at Γ are without the shift of the longitudinal modes.", "The zone's boundary is listed only where a wave doubles the cell.", "The dispersion's lines are in the reciprocal axes of the conventional cell, and run from Γ up to the wave that doubles the primitive cell. A point with * is interpolated, which is least sure for the lowest branches, and can make a real mode imaginary. At ζ = 0 the longitudinal modes have their shift for that direction. A mode with * that lies below the lowest calculated one may be the interpolation's own error.", "A negative frequency is an imaginary one.", "Wavevectors q are in the reciprocal axes of the conventional cell.", "The remaining notes are on the crystal's structure and ground state.", "In a wide-gap oxide of Ti, V, Nb, Ta, Mo or W, the gap in r²SCAN is typically 0 to 15% below the measured edge of absorption, by our tests."], "caution": "Some of these results are doubtful; see the notes after them.", "values": {"has_imaginary_modes": true, "most_imaginary_frequency_cm-1": -30, "most_imaginary_at": "q = (0, 0, 1/2)", "highest_frequency_cm-1": 743, "optical_frequencies_at_gamma_cm-1": [48, 69, 107, 143, 147, 153, 155, 165, 186, 198, 223, 250, 285, 306, 308, 309, 337, 362, 369, 381, 393, 422, 422, 422, 438, 471, 510, 531, 537, 551, 586, 588, 608, 636, 679, 694], "highest_longitudinal_frequency_at_gamma_cm-1": 743, "frequencies_at_zone_boundary_cm-1": {"q = (0, 0, 1/2)": [-30, 51, 80, 107, 110, 112, 138, 140, 161, 171, 184, 205, 227, 229, 254, 284, 285, 299, 324, 330, 340, 364, 391, 408, 409, 421, 449, 465, 525, 531, 550, 554, 571, 579, 630, 631, 645, 697, 715], "q = (1, 0, 1/2)": [23, 55, 80, 91, 96, 97, 121, 144, 145, 190, 191, 210, 225, 232, 253, 277, 284, 298, 318, 337, 340, 371, 393, 398, 408, 419, 462, 473, 518, 519, 540, 549, 562, 586, 629, 638, 646, 706, 714], "q = (1, 0, 0)": [39, 68, 82, 85, 94, 108, 120, 145, 157, 169, 172, 196, 203, 205, 255, 290, 295, 316, 317, 324, 359, 378, 380, 396, 412, 422, 424, 432, 470, 520, 529, 543, 551, 594, 604, 639, 682, 702, 724], "q = (1/2, 1/2, 0)": [56, 79, 91, 94, 119, 128, 143, 146, 161, 164, 200, 202, 230, 235, 239, 263, 291, 324, 326, 363, 372, 377, 399, 407, 421, 426, 432, 456, 510, 523, 535, 543, 568, 589, 628, 644, 670, 676, 708], "q = (1/2, 1/2, 1/2)": [60, 74, 97, 100, 124, 127, 145, 148, 156, 202, 214, 220, 231, 236, 283, 290, 299, 308, 309, 317, 336, 371, 375, 384, 398, 415, 438, 465, 502, 520, 547, 561, 569, 576, 623, 624, 669, 705, 708]}, "dispersion_cm-1": {"(ζ, 0, 0)": {"ζ = 0": [0, 0, 0, 48, 69, 107, 143, 147, 153, 155, 165, 194, 223, 250, 253, 285, 307, 309, 314, 340, 362, 369, 381, 393, 422, 422, 426, 438, 472, 510, 537, 541, 551, 586, 599, 636, 679, 694, 727], "ζ = 1/3*": [-19, 35, 55, 66, 70, 102, 140, 141, 154, 155, 168, 193, 221, 244, 255, 285, 304, 311, 314, 336, 362, 371, 380, 394, 422, 423, 424, 436, 472, 511, 534, 545, 550, 587, 600, 637, 680, 695, 727], "ζ = 1/2*": [-10, 52, 60, 70, 97, 99, 134, 136, 153, 159, 167, 193, 216, 238, 255, 286, 302, 313, 315, 332, 361, 373, 379, 395, 421, 421, 425, 435, 471, 513, 532, 547, 549, 590, 600, 637, 681, 697, 727], "ζ = 1": [39, 68, 82, 85, 94, 108, 120, 145, 157, 169, 172, 196, 203, 205, 255, 290, 295, 316, 317, 324, 359, 378, 380, 396, 412, 422, 424, 432, 470, 520, 529, 543, 551, 594, 604, 639, 682, 702, 724]}, "(0, ζ, 0)": {"ζ = 0": [0, 0, 0, 48, 107, 132, 143, 147, 155, 165, 186, 198, 219, 223, 250, 302, 307, 308, 337, 362, 369, 381, 393, 406, 422, 422, 438, 471, 502, 531, 537, 551, 586, 588, 608, 621, 679, 694, 713], "ζ = 1/6*": [-39, 25, 65, 65, 106, 139, 143, 148, 155, 167, 183, 187, 222, 234, 246, 285, 303, 321, 335, 362, 369, 385, 387, 411, 417, 428, 431, 469, 504, 530, 534, 559, 584, 585, 607, 630, 676, 690, 715], "ζ = 1/2*": [52, 80, 88, 99, 112, 132, 133, 155, 156, 164, 197, 208, 227, 233, 240, 264, 291, 323, 327, 365, 368, 377, 398, 408, 422, 424, 434, 456, 510, 531, 534, 547, 563, 588, 631, 640, 666, 680, 709], "ζ = 1": [39, 68, 82, 85, 94, 108, 120, 145, 157, 169, 172, 196, 203, 205, 255, 290, 295, 316, 317, 324, 359, 378, 380, 396, 412, 422, 424, 432, 470, 520, 529, 543, 551, 594, 604, 639, 682, 702, 724]}, "(0, 0, ζ)": {"ζ = 0": [0, 0, 0, 48, 69, 117, 143, 147, 153, 155, 166, 191, 223, 250, 285, 306, 307, 309, 329, 362, 369, 381, 393, 396, 422, 422, 438, 446, 493, 510, 537, 551, 583, 586, 607, 636, 679, 694, 741], "ζ = 1/4": [-17, 54, 68, 85, 105, 121, 134, 151, 157, 160, 185, 192, 208, 232, 246, 297, 309, 321, 328, 336, 351, 385, 386, 407, 413, 418, 449, 451, 506, 521, 547, 551, 581, 589, 595, 642, 677, 687, 729], "ζ = 1/2": [-30, 51, 80, 107, 110, 112, 138, 140, 161, 171, 184, 205, 227, 229, 254, 284, 285, 299, 324, 330, 340, 364, 391, 408, 409, 421, 449, 465, 525, 531, 550, 554, 571, 579, 630, 631, 645, 697, 715]}}, "density_of_states": {"bin_width_cm-1": 40, "percent_of_modes": [1, 4, 8, 9, 7, 6, 5, 7, 6, 8, 8, 4, 3, 7, 5, 3, 4, 5, 0], "percent_imaginary": 0.2}, "mean_frequency_cm-1": null, "zero_point_energy_meV_per_atom": null, "vibrational_entropy_J_per_K_mol_atoms": null, "isochoric_heat_capacity_J_per_K_mol_atoms": null}, "structure": {"cell": {"a": 11.724, "b": 6.137, "c": 5.12, "beta": 110.07}, "sites": [["Sr", "4i", 0.2758, 0, 0.832], ["Ti", "2a", 0, 0, 0], ["Ti", "4h", 0, 0.2652, 0.5], ["O", "4i", 0.0947, 0, 0.3994], ["O", "4i", 0.3988, 0, 0.5316], ["O", "8j", 0.0961, 0.2176, 0.8861]], "relaxed_in": "r²SCAN", "starting_structure": "a calculated one, made by putting other elements into a structure from the Materials Project or the Crystallography Open Database and relaxing it with the learned potential PET-OMat"}, "ground_state": {"method": "r²SCAN", "program": "our DFT code", "energy_above_hull_meV_per_atom": 46, "magnetic_order": "none"}, "notes_on_the_results": {"notes": ["There are imaginary modes at 2 of the 9 wavevectors that were calculated. The lowest calculated mode is 30i cm⁻¹ at q = (0, 0, 1/2). It has 74% of its kinetic energy on Ti and 20% on O. So the crystal would distort at 0 K, unless zero-point motion prevents it. Heat can make such a structure stable, which harmonic phonons can't show.", "The sums over the modes don't count as values, since they need every mode to be real. With every imaginary mode, which is 0.2% of all, taken as a real one of the same size, the sums over the zone give a mean frequency of 350 cm⁻¹, a zero-point energy of 65.1 meV per atom, and at 298 K an entropy of 20.2 and a heat capacity of 19.2 J/(K·mol of atoms)."]}, "run_times": {"this_property": ["Our DFT code, r²SCAN single point (13 atoms, 144 k-points): 20 s on 4 vCPUs (AMD EPYC).", "Our DFT code, r²SCAN single point, 149 runs: from 8 s (13 atoms, 144 k-points) to 83 s (52 atoms, 36 k-points) on 16 vCPUs, summing to 72 min.", "Our DFT code, r²SCAN DFPT permittivity and Born charges with their ground state (13 atoms, 60 k-points, further k-points of its own for the field's response): 12 s on 16 vCPUs (AMD EPYC).", "phonopy, phonon spectrum and thermal properties from given force constants (13 atoms): 7 s on 4 vCPUs (AMD EPYC).", "phonopy, phonon density of states from given force constants (13 atoms): 3 s on 4 vCPUs (AMD EPYC).", "phonopy, phonon dispersion from given force constants (13 atoms): 1 s on 4 vCPUs (AMD EPYC).", "Together these used 19 vCPU-hours."]}}